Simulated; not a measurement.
{"formula": "Na3AuGe4", "space_group": "Pmmn", "property": "optical response and colour of a metal", "method": {"name": "r²SCAN", "program": "dft", "known_error": "In our tests on 21 metals, its reflectance near 633 nm missed the measured one by 4 percentage points in the median, but by 19 to 28 in copper, TiN and AuAl₂, and in an earlier test by 38 in VN."}, "notes": ["The spectrum is that of independent particles, without local fields or spin–orbit coupling. The free electrons' damping isn't calculated, but taken as 0.1 eV. The transitions between bands are smeared by 0.1 eV, and their lifetimes, which would smooth peaks and dips, are left out.", "A reflectance is a flat surface's at normal incidence, and the colour is that of its mirror reflection in daylight. They and ε are means over polarisations. The film is free-standing and has that mean ε, and the sunlight is AM1.5G. The sphere is far smaller than the wavelength, and a value for a range is a mean over photon energy. The dip is the lowest clear local minimum from 390 to 750 nm, and its place is only rough.", "The lowest plasmon is taken as the first energy at which ε₁ rises through zero with an ε₂ under 2, or under 5 if that zero is sharp. The strongest peak of energy loss can lie far higher. Over 8 eV ε₁ often grazes zero, so the plasmon can be many eV wide, and another zero could have counted. Its energy hasn't been tested against measurement."], "caution": "Some of these results are doubtful; see the notes after them.", "values": {"unscreened_plasma_energy_of_free_electrons_eV": 1.81, "least_unscreened_plasma_energy_over_polarisations_eV": 0.55, "polarisation_of_plasmon_and_onset": "along a", "lowest_plasmon_eV": 12.25, "interband_onset_eV": null, "reflectance_percent": {"450 nm": 44, "550 nm": 41, "633 nm": 43, "650 nm": 43}, "permittivity_at_633_nm": {"ε1": 4.5, "ε2": 12}, "dip_in_reflectance": {"wavelength_nm": 510, "reflectance_percent": 39}, "interband_ε2": {"0.5 eV": 20, "0.75 eV": 19, "1 eV": 20, "1.25 eV": 15, "1.5 eV": 15, "2 eV": 11, "3 eV": 14, "5 eV": 6.8}, "colour_CIELAB": {"L*": 70, "a*": 4, "b*": -3, "C*": 5}, "sunlight_absorbed_by_an_opaque_piece_percent": 53, "daylight_through_a_10_nm_film_percent": 38, "width_of_hyperbolic_range_eV": 0.0, "absorption_of_a_small_sphere_in_water_um2_per_um3": {"400 to 700 nm": 12, "700 to 1350 nm": 4.4}, "mean_interband_ε2_from_800_to_2500_nm": 18}, "structure": {"origin_choice": 2, "cell": {"a": 5.695, "b": 11.044, "c": 6.003}, "sites": [["Na", "2a", 0.25, 0.25, 0.0487], ["Na", "4e", 0.25, 0.0007, 0.6798], ["Au", "2b", 0.25, 0.75, 0.8168], ["Ge", "4e", 0.25, 0.6273, 0.188], ["Ge", "4f", 0.489, 0.25, 0.5417]], "relaxed_in": "r²SCAN", "starting_structure": "a calculated one from the Alexandria database"}, "ground_state": {"method": "r²SCAN", "program": "dft", "energy_above_hull_meV_per_atom": 19, "magnetic_order": "none"}, "notes_on_the_results": {"notes": ["The free electrons' plasma energy is 1.81 eV (3.0 along a, 0.5 along b and 0.7 along c). The plasmon is given for light polarised along a, where the crystal conducts best. That polarisation's ε₁ first rises through zero at 0.64 eV, but with an ε₂ of 51 that is too damped to count as a plasmon. The lowest zero that is sharp, or has little loss, is the plasmon at 12.25 eV.", "Up to 8 eV, the mean ε₂ of the transitions between bands has local peaks of 23 at 0.9 eV and 17 at 3.3 eV. For light polarised along a, the ε₂ of the transitions between bands is already over 1 at 0.3 eV, the lowest energy that is looked at, so no onset is given. A clear window, in which it stays under 1 just above the plasmon, is looked for only where the plasmon lies under 5 eV.", "At 633 nm, by axis, ε is 2.3 + 10i along a, 14 + 3.0i along b and −2.6 + 22i along c. Depending on the polarisation, it reflects 39% along a, 34% along b and 57% along c, a contrast of 24 points by the unrounded values.", "The absorption of a small sphere of it in water has no strong, clear peak between 0.5 and 5 eV, but rises to 76 μm² per μm³ by 5 eV. The sphere's plasmon needs ε₁ near −3.5 and a small ε₂.", "From 2.74 eV to 4.05 eV, ε₁ is negative for one polarisation and positive for another, and that is the widest of several such stretches. But to count as hyperbolic it has to be larger in size than ε₂ in both, and no such range is 0.05 eV wide. Within that stretch it comes nearest at 3.39 eV, where ε is −6.0 + 11i along a, 8.4 + 16i along b and −3.6 + 22i along c.", "Its free electrons move almost only along one direction. Such a metal often opens a gap by a Peierls distortion, which needs a larger cell or less symmetry than the relaxation allows.", "The remaining notes are on the crystal's structure and ground state.", "Another structure of this formula, one built by analogy with a form of K₃AuGe₄, in space group Pmmn too, with much the same sites but 3% larger in volume, lies 5 meV per atom below the crystal."]}, "run_times": {"this_property": ["r²SCAN single point with independent-particle optics (16 atoms, 180 k-points, 90-point k-mesh for the optics, 209 bands, k·p interpolation between the k-points): 60 s on 16 vCPUs (Intel Xeon)."]}}